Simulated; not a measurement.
{"material": "amorphous SiO₂/largely crystalline HfO₂ with an oxide layer of 50% Rb and 50% Tb", "family": "dipole layers between amorphous silica and largely crystalline hafnia", "design": {"dopant": "Rb", "codopant": "Tb", "share": 50}, "added_cations_1e14_per_cm2": {"Rb": 3.63, "Tb": 3.63}, "method": "Learned potentials made this structure. NEP89 quenched the two films, and PET-MAD relaxed them, and then, with every mass set to 25 u, melted the middle of the stack at 5000 K, held it at 3200 K for 4.5 ps, cooled it to 1400 K in 9 ps and then to 100 K, and relaxed it. r²SCAN in our DFT code at 500 eV (PAW, Γ point, dipole correction) then relaxed it for up to 12 steps, towards 0.12 eV/Å. Atoms tagged 0 stayed where the potentials put them, and those tagged 2 moved as one body. The undoped stacks' and crystalline oxides' values were calculated beforehand in our DFT code, with the same PAW files. A threshold shift is the vacuum step of a blank, which is the same stack with a layer of HfO₂, less this stack's. The learned potential is poor for open 4f shells, so it melted Y in place of Tb, and only the DFT relaxation tells the two apart. There Tb is trivalent, with its 4f electrons held in the core, so their levels are left out of the gap.", "check_against_measurements": "This method missed its check: for six elements, differences between mean shifts were 0.32 V off, where 0.25 was allowed and predicting no change gives 0.44. That supports a large change's direction, and not its size. The other quantities are unchecked. No measured shift was compared for Rb. No measured shift was compared for Tb.", "limits": "There is no silicon channel, gate metal or fixed charge, and the layer was put at the interface by hand. The potentials have no explicit long-range electrostatics. PET-MAD's energies favour large dipoles more than r²SCAN's do, so it probably exaggerates differences between layers. The slab's free faces can set its gap. The melt's height is fixed by an assumed volume for each oxide, which the added thickness mostly repeats.", "note": "This is one small glass. Its step scatters from glass to glass by 0.6 to 1.2 V, depending on the layer, so only the mean of many is a prediction. A state's shares are as our DFT code divides it among the atoms, and another division would give other shares.", "caution": "Some of these results are doubtful; see the notes after them.", "zero_of_the_shifts": "The blank only adds HfO₂ to HfO₂, which should shift nothing, yet its vacuum step lies 0.26 ± 0.05 V from that of the stack with no layer, for an unknown cause. So the zero of these shifts is unsure by about that much, and those from the blank were mostly more negative than the measured ones.", "threshold_shift_of_all_cells_V": {"mean": -1.155, "standard_error": 0.095, "cells": 125, "mean_from_the_stack_with_no_layer": -0.887}, "r2SCAN": {"vacuum_step_hafnia_less_silica_eV": -0.191, "slab_gap_eV": 4.115, "highest_filled_state_shares": {"O": 0.96, "Si": 0.0, "Hf": 0.04, "Tb": 0.0, "Rb": 0.0}, "lowest_empty_state_shares": {"O": 0.69, "Si": 0.2, "Hf": 0.01, "Tb": 0.04, "Rb": 0.06}, "threshold_shift_V": -1.427, "largest_force_left_eV_per_angstrom": 0.101, "dopants": {"Rb": {"effective_coordination_number": 5.45, "oxygen_bond_angstrom": 2.914, "share_of_its_oxygens_on_Si": 0.7, "share_of_its_oxygens_on_Hf": 0.35}, "Tb": {"effective_coordination_number": 4.86, "oxygen_bond_angstrom": 2.237, "share_of_its_oxygens_on_Si": 0.43, "share_of_its_oxygens_on_Hf": 0.5}}, "Si_O_Si_bridges": 44, "oxygens_on_one_Si": 8, "O_O_bonds": 0}, "structure_from_the_learned_potentials": {"cell_angstrom": [10.5, 10.5, 29.0], "elements": "O O O O Si O Si O O O O O Si O O Si Si Si O Si Si O O O Si O Si O O Si O O O Si O O O O O Si Si O O Si O O O O O Si Si O O O O O O Si Si O Si O O O Si Si O O Si O O Si O O Hf Hf O O O O O O O O O Hf Hf O Hf O Hf Hf Hf Hf O O Hf O Hf O O O O O O O O Hf Hf O Hf Hf Hf O O O Hf O O O O O O Hf O Hf O O O O O O Hf Hf O O O Hf O O O O Hf Hf O Tb O Rb O Tb Rb O O Tb O Tb O Rb O Rb", "tags": "1011000011011110101110010000111011011111000100010111010000001110010100101121121211222112121112222122121112122222112222212112111112122121111222121111111111111111", "positions_angstrom": [[4.077, 8.762, 9.366], [8.443, 6.073, 7.658], [6.325, 4.623, 11.758], [5.205, 6.559, 10.312], [9.724, 2.888, 8.14], [2.887, 0.908, 7.844], [4.263, 3.494, 6.812], [10.034, 6.24, 5.648], [0.446, 9.178, 10.161], [2.525, 2.209, 12.974], [4.219, 4.968, 6.145], [8.569, 5.494, 10.597], [3.454, 1.821, 9.083], [8.724, 7.712, 14.525], [1.722, 6.547, 13.104], [7.697, 0.242, 5.669], [1.823, 2.748, 11.682], [8.454, 5.959, 6.025], [9.064, 0.275, 11.392], [2.493, 5.783, 11.888], [5.411, 5.98, 11.838], [3.634, 6.554, 8.007], [2.22, 6.694, 5.842], [0.223, 2.312, 11.642], [1.938, 1.7, 6.758], [7.77, 4.581, 5.435], [6.352, 8.117, 5.929], [4.83, 7.526, 5.785], [7.347, 4.089, 9.17], [5.059, 9.904, 10.033], [8.189, 2.854, 11.461], [3.028, 2.708, 6.056], [8.9, 8.769, 8.73], [8.622, 5.176, 8.97], [8.655, 2.882, 6.952], [9.346, 1.856, 9.336], [3.364, 7.878, 14.708], [3.996, 5.439, 12.42], [2.425, 2.136, 10.274], [9.369, 1.816, 10.948], [7.491, 9.409, 8.312], [9.236, 10.458, 5.226], [0.541, 7.594, 7.743], [9.816, 9.273, 11.41], [6.641, 9.567, 5.197], [3.904, 3.24, 8.404], [10.012, 4.357, 8.774], [6.643, 9.745, 9.638], [6.643, 8.289, 7.512], [3.881, 7.142, 9.511], [7.529, 4.185, 10.803], [9.524, 10.134, 15.166], [7.672, 0.173, 7.303], [8.672, 8.201, 11.41], [0.144, 10.117, 7.51], [0.609, 8.67, 5.342], [5.844, 3.1, 6.641], [0.024, 8.908, 8.591], [0.727, 7.261, 6.143], [7.322, 1.73, 5.117], [9.948, 8.773, 14.424], [1.737, 4.404, 11.545], [2.657, 6.743, 10.55], [1.306, 0.767, 5.586], [0.179, 10.134, 5.88], [2.014, 7.015, 14.713], [0.671, 2.4, 7.558], [0.026, 9.186, 12.885], [3.73, 6.478, 6.409], [7.495, 7.1, 5.383], [4.67, 0.917, 9.632], [7.357, 3.101, 6.024], [10.052, 3.631, 18.427], [4.65, 1.888, 20.208], [7.54, 7.169, 23.455], [3.431, 3.626, 19.831], [7.413, 8.968, 20.102], [8.688, 1.919, 23.883], [4.531, 3.58, 18.134], [9.014, 3.67, 22.07], [7.174, 0.063, 18.242], [2.16, 8.853, 19.918], [3.438, 5.415, 23.88], [1.041, 3.666, 21.877], [1.002, 8.918, 23.835], [3.296, 0.124, 19.704], [0.676, 1.885, 18.514], [8.69, 8.917, 23.883], [8.651, 3.618, 19.792], [6.289, 3.671, 21.87], [5.939, 8.878, 18.671], [5.988, 1.905, 18.375], [3.023, 7.014, 19.542], [7.541, 3.669, 23.456], [3.444, 8.922, 23.879], [6.248, 8.92, 23.824], [4.88, 8.921, 22.35], [2.16, 5.059, 19.179], [10.132, 8.92, 22.361], [3.443, 1.92, 23.879], [9.42, 7.81, 18.093], [3.76, 3.669, 22.062], [6.336, 9.591, 14.317], [4.45, 7.211, 18.158], [4.688, 0.117, 18.274], [3.764, 7.17, 22.07], [2.058, 5.701, 15.65], [4.88, 1.921, 22.349], [7.544, 0.168, 23.456], [0.999, 1.921, 23.838], [10.131, 1.92, 22.362], [2.293, 3.668, 23.46], [8.523, 0.208, 19.793], [7.446, 1.914, 19.852], [9.013, 7.172, 22.064], [6.243, 5.42, 23.827], [2.293, 7.169, 23.46], [6.29, 7.168, 21.868], [1.042, 7.172, 21.876], [9.325, 5.483, 20.284], [3.763, 0.172, 22.063], [4.537, 5.418, 20.163], [7.031, 6.785, 18.738], [2.298, 0.169, 23.461], [4.595, 8.919, 20.232], [8.598, 7.334, 19.873], [1.554, 3.041, 17.075], [2.182, 1.995, 19.811], [9.904, 1.878, 20.267], [0.996, 5.424, 23.828], [6.148, 5.801, 16.231], [8.686, 5.422, 23.879], [4.877, 5.419, 22.352], [5.642, 5.397, 18.142], [6.247, 1.922, 23.823], [6.596, 8.54, 16.736], [9.842, 5.377, 16.35], [1.0, 4.996, 17.297], [9.964, 8.963, 20.256], [9.016, 0.169, 22.07], [1.042, 0.168, 21.88], [6.291, 0.168, 21.87], [0.648, 8.964, 18.553], [10.127, 5.422, 22.355], [6.024, 7.036, 12.883], [7.45, 10.478, 15.988], [1.864, 0.099, 18.114], [1.572, 0.932, 15.246], [0.794, 8.072, 15.074], [8.277, 6.753, 16.555], [9.658, 5.235, 13.341], [1.534, 7.185, 18.1], [6.414, 1.846, 16.466], [5.433, 7.69, 15.09], [7.075, 4.037, 18.588], [6.93, 9.011, 12.381], [5.076, 9.703, 11.6], [2.658, 9.788, 12.464], [9.856, 0.259, 18.241], [4.47, 3.392, 14.909]]}, "structure_after_r2SCAN": {"cell_angstrom": [10.5, 10.5, 29.0], "elements": "O O O O Si O Si O O O O O Si O O Si Si Si O Si Si O O O Si O Si O O Si O O O Si O O O O O Si Si O O Si O O O O O Si Si O O O O O O Si Si O Si O O O Si Si O O Si O O Si O O Hf Hf O O O O O O O O O Hf Hf O Hf O Hf Hf Hf Hf O O Hf O Hf O O O O O O O O Hf Hf O Hf Hf Hf O O O Hf O O O O O O Hf O Hf O O O O O O Hf Hf O O O Hf O O O O Hf Hf O Tb O Rb O Tb Rb O O Tb O Tb O Rb O Rb", "tags": "1011000011011110101110010000111011011111000100010111010000001110010100101121121211222112121112222122121112122222112222212112111112122121111222121111111111111111", "positions_angstrom": [[4.122, 8.815, 9.222], [8.443, 6.073, 7.658], [6.213, 4.631, 11.681], [5.192, 6.63, 10.299], [9.724, 2.888, 8.14], [2.887, 0.908, 7.844], [4.263, 3.494, 6.812], [10.034, 6.24, 5.648], [0.512, 9.273, 10.094], [2.506, 2.511, 12.879], [4.219, 4.968, 6.145], [8.506, 5.501, 10.581], [3.42, 1.836, 9.094], [8.743, 7.989, 14.211], [1.638, 6.733, 12.977], [7.697, 0.242, 5.669], [1.754, 2.952, 11.582], [8.454, 5.959, 6.025], [9.1, 0.335, 11.372], [2.416, 5.949, 11.79], [5.349, 6.02, 11.824], [3.634, 6.554, 8.007], [2.22, 6.694, 5.842], [0.166, 2.475, 11.606], [1.938, 1.7, 6.758], [7.77, 4.581, 5.435], [6.352, 8.117, 5.929], [4.83, 7.526, 5.785], [7.326, 4.087, 9.132], [5.065, 9.898, 10.02], [8.111, 2.871, 11.434], [3.028, 2.708, 6.056], [8.901, 8.765, 8.717], [8.61, 5.165, 8.964], [8.655, 2.882, 6.952], [9.323, 1.871, 9.325], [3.312, 8.229, 14.442], [3.893, 5.546, 12.347], [2.337, 2.232, 10.215], [9.335, 1.88, 10.937], [7.491, 9.409, 8.312], [9.236, 10.458, 5.226], [0.541, 7.594, 7.743], [9.908, 9.364, 11.348], [6.641, 9.567, 5.197], [3.904, 3.24, 8.404], [10.012, 4.357, 8.774], [6.652, 9.825, 9.611], [6.643, 8.289, 7.512], [3.892, 7.219, 9.47], [7.449, 4.198, 10.772], [9.57, 10.383, 14.903], [7.672, 0.173, 7.303], [8.823, 8.241, 11.343], [0.144, 10.117, 7.51], [0.609, 8.67, 5.342], [5.844, 3.1, 6.641], [0.024, 8.908, 8.591], [0.727, 7.261, 6.143], [7.322, 1.73, 5.117], [10.016, 8.995, 14.236], [1.632, 4.595, 11.382], [2.629, 6.899, 10.466], [1.306, 0.767, 5.586], [0.179, 10.134, 5.88], [2.031, 7.279, 14.534], [0.671, 2.4, 7.558], [0.214, 9.353, 12.758], [3.73, 6.478, 6.409], [7.495, 7.1, 5.383], [4.579, 0.924, 9.752], [7.357, 3.101, 6.024], [10.31, 3.932, 18.126], [4.955, 2.219, 19.903], [7.903, 7.498, 23.136], [3.686, 3.945, 19.579], [7.724, 9.308, 19.821], [9.051, 2.248, 23.564], [4.788, 3.901, 17.88], [9.377, 4.0, 21.751], [7.435, 0.404, 17.964], [2.441, 9.168, 19.559], [3.801, 5.745, 23.562], [1.403, 3.996, 21.559], [1.364, 9.248, 23.517], [3.57, 0.434, 19.392], [0.968, 2.188, 18.222], [9.052, 9.246, 23.565], [8.944, 3.939, 19.521], [6.652, 4.0, 21.552], [6.24, 9.213, 18.426], [6.267, 2.257, 18.119], [3.283, 7.331, 19.219], [7.904, 3.998, 23.138], [3.807, 9.252, 23.561], [6.611, 9.25, 23.506], [5.243, 9.25, 22.031], [2.416, 5.366, 18.932], [10.495, 9.249, 22.042], [3.806, 2.249, 23.56], [9.656, 8.118, 17.802], [4.122, 3.998, 21.744], [6.264, 9.746, 14.172], [4.675, 7.532, 17.778], [4.96, 0.428, 17.981], [4.127, 7.499, 21.751], [2.269, 5.975, 15.452], [5.242, 2.25, 22.031], [7.906, 0.497, 23.138], [1.362, 2.25, 23.519], [10.494, 2.25, 22.043], [2.656, 3.997, 23.141], [8.826, 0.534, 19.487], [7.757, 2.24, 19.567], [9.376, 7.502, 21.746], [6.606, 5.749, 23.508], [2.656, 7.498, 23.142], [6.653, 7.497, 21.55], [1.405, 7.501, 21.558], [9.644, 5.808, 19.96], [4.126, 0.501, 21.744], [4.814, 5.764, 19.853], [7.277, 7.1, 18.509], [2.661, 0.498, 23.143], [4.868, 9.218, 19.926], [8.882, 7.654, 19.598], [1.822, 3.376, 16.79], [2.481, 2.303, 19.505], [10.219, 2.201, 19.954], [1.359, 5.753, 23.51], [6.338, 6.074, 16.017], [9.049, 5.751, 23.561], [5.24, 5.748, 22.033], [5.902, 5.69, 17.933], [6.61, 2.251, 23.505], [6.819, 8.826, 16.517], [10.047, 5.667, 16.071], [1.176, 5.305, 17.082], [10.277, 9.282, 19.936], [9.379, 0.498, 21.752], [1.405, 0.498, 21.562], [6.654, 0.498, 21.552], [0.91, 9.269, 18.215], [10.49, 5.752, 22.037], [6.006, 7.0, 12.909], [7.5, 10.78, 15.679], [2.142, 0.421, 17.797], [1.43, 1.284, 15.015], [0.765, 8.246, 15.006], [8.447, 7.047, 16.296], [9.664, 5.335, 13.252], [1.765, 7.459, 17.813], [6.577, 2.195, 16.19], [5.343, 7.915, 15.141], [7.361, 4.355, 18.318], [7.002, 8.9, 12.374], [5.091, 9.521, 11.546], [2.808, 10.218, 12.458], [10.139, 0.581, 17.919], [4.318, 3.682, 14.925]]}, "notes_on_the_results": {"known_limit": "Where our DFT code holds a lanthanide's 4f shell in the core, it uses pslibrary's PAW files with an added f projector. That projector was set by agreement with VASP, so a repeat in VASP isn't wholly independent. "}, "run_times": ["melt and quench of 2 cells with the learned potential PET-MAD, 64 runs (160 atoms): 2,003 to 4,885 s each on 4 vCPUs (AMD EPYC, Intel Xeon).", "r²SCAN relaxation in our DFT code, 125 runs (160 atoms): 117 to 984 s each on 16 vCPUs (AMD EPYC, Intel Xeon).", "HSE06 single point in our DFT code, 4 runs (160 atoms): 508 to 634 s each on 16 vCPUs (AMD EPYC)."]}